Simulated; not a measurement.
{"formula": "CsCe(CO3)2", "space_group": "C2/c", "property": "electric field gradients and quadrupole couplings", "method": {"name": "r²SCAN+U (U = 1 eV on Ce)", "program": "dft", "known_error": "In our tests on 74 crystals, none a known magnet or with a U, 83 quadrupole couplings lay typically 10% from the measured ones, but small ones can be far off, and in four salts with nearly degenerate d orbitals Fe's Mössbauer splittings were mostly 1.6 to 3 times too large."}, "notes": ["The gradients are for atoms at rest. Vzz is the tensor's principal value of largest size. A coupling is the size of eQVzz/h, for the isotope's tabulated quadrupole moment Q (Stone, IAEA, INDC(NDS)-0833, 2021). A site's number counts its element's sites in the structure's order.", "Spin–orbit coupling is left out, which can move the gradients at and beside Ce. In our tests it moved some heavy elements' by next to nothing, and Bi's in Bi₂Se₃ by over half.", "The gradients are those of the magnetic state, whose order, uneven filling of the orbitals or slight distortion can give a site a gradient or an asymmetry that the structure's symmetry forbids. Where it makes a site's atoms differ, the largest is given. An NQR line leaves out the hyperfine field of that order, which would split it.", "The remaining notes are on the crystal's structure and ground state.", "In our tests on UO₂, CeO₂ and CeF₃, the gap in r²SCAN+U was about 1 to 3 eV too narrow (against the measured gaps in Chen and Kaltsoyannis, J. Phys. Chem. C 126, 11426, 2022; Lukens et al., Chemical Science, 2023; and Itoh et al., Journal of Luminescence, 2009).", "r²SCAN+U can choose the wrong magnetic order, or give one to a crystal that really has none."], "caution": "Some of these results are doubtful; see the notes after them.", "structure": {"cell": {"a": 9.268, "b": 9.67, "c": 7.472, "beta": 111.61}, "sites": [["Cs", "4e", 0, 0.1066, 0.25], ["Ce", "4e", 0, 0.6043, 0.25], ["C", "8f", 0.2227, 0.3799, 0.2456], ["O", "8f", 0.0885, 0.3821, 0.1037], ["O", "8f", 0.1768, 0.2129, 0.7424], ["O", "8f", 0.2477, 0.4749, 0.3733]], "relaxed_in": "r²SCAN+U (U = 1 eV on Ce)", "starting_structure": "a calculated one from the Alexandria database"}, "values": {"sites": {"Cs": {"Vzz_1e21_V_per_m2": 2.87, "asymmetry": 0.99, "isotope": "133Cs", "quadrupole_coupling_size_MHz": 0.238, "highest_NQR_line_MHz": 0.046}, "Ce": {"Vzz_1e21_V_per_m2": null}, "C": {"Vzz_1e21_V_per_m2": 2.89, "asymmetry": 0.19}, "O1": {"Vzz_1e21_V_per_m2": 12.0, "asymmetry": 0.67, "Vzz_axis": "towards a neighbouring C", "isotope": "17O", "quadrupole_coupling_size_MHz": 7.46, "highest_NQR_line_MHz": 2.08}, "O2": {"Vzz_1e21_V_per_m2": -12.4, "asymmetry": 0.93, "Vzz_axis": "at 89° to its shortest bond (to C)", "isotope": "17O", "quadrupole_coupling_size_MHz": 7.66, "highest_NQR_line_MHz": 2.05}, "O3": {"Vzz_1e21_V_per_m2": 11.1, "asymmetry": 0.97, "isotope": "17O", "quadrupole_coupling_size_MHz": 6.87, "highest_NQR_line_MHz": 1.83}}}, "ground_state": {"method": "r²SCAN+U", "program": "dft", "energy_above_hull_meV_per_atom": 0, "magnetic_order": "ferromagnetic", "kind_of_order_is_decided_in_this_method": false}, "notes_on_the_results": {"notes": ["In 10²¹ V/m², Vzz comes out as −10.1 (asymmetry 0.50) at Ce. That isn't given as a value, since the f shell may be partly filled, and this calculation can't be relied on for which of its orbitals are filled.", "By Löwdin's projections, O1's p orbital along the axis of Vzz holds 1.42 electrons, and the two across it 1.72 each on average; O2's p orbital along the axis of Vzz holds 1.81 electrons, and the two across it 1.52 each on average; O3's p orbital along the axis of Vzz holds 1.43 electrons, and the two across it 1.69 each on average. These counts move charge from anions to cations, so they compare only between sites with like neighbours, and to about 0.03 electron. In our tests such counts followed large changes of a gradient, but not always those of about 10%.", "Where the asymmetry is near 1, Vzz's sign and axis say little.", "The remaining notes are on the crystal's structure and ground state.", "The magnetic order is undecided, since the lowest states are too close to rank with confidence.", "The electrons with a U may settle in several states, and this is the lowest that a search found in this cell."]}, "run_times": {"this_property": ["r²SCAN+U single point with electric field gradients (20 atoms, 144 k-points, spin-polarised): 46 s on 16 vCPUs (AMD EPYC).", "r²SCAN+U single point (20 atoms, 144 k-points, spin-polarised): 69 s on 16 vCPUs (Intel Xeon).", "Together these used 31 vCPU-minutes."]}}